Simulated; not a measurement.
{"formula": "La0.25Gd1.75O3", "space_group": "P-3m1", "property": "random alloy", "of": {"alloy": "(La1-xGdx)2O3", "x": 0.875}, "method": {"name": "r²SCAN on a special quasirandom cell of 60 atoms, at 0 K and without the entropy of mixing; the gap is HSE06's without spin–orbit coupling, from that cell's highest filled level to its lowest empty one", "program": "The DFT code, and icet 4.0 for the arrangement"}, "notes": ["The gap is that of one small arrangement, whose outermost levels may lie on a few atoms, so it can differ in a larger cell.", "r²SCAN can choose the wrong magnetic order for an end member, or give one to a crystal that really has none.", "The cell holds only 3 La atoms, so it is a rough stand-in for a random alloy.", "The distances are means over each shared site's 7 nearest atoms.", "Our list of phases has no other structure of this formula, so none was compared."], "values": {"band_gap_eV": 5.49, "mixing_energy_meV_per_atom": 6.1, "interaction_parameter_eV_per_shared_site": 0.139, "formation_energy_eV_per_atom": -3.684, "net_spin_moment_μB_per_atom": null, "mean_sizes_of_spin_moments_in_atomic_spheres_μB": {"Gd": 6.84}, "density_g_per_cm3": 8.22, "volume_Å3_per_atom": 14.47, "volume_above_vegards_law_percent": 0.0, "mean_nearest_neighbour_distances_Å": {"La–O": 2.49, "Gd–O": 2.42}}, "structure": {"cell": {"a": 3.754, "c": 5.928}, "sites": [[{"La": 0.125, "Gd": 0.875}, "2d", "1/3", "2/3", 0.2478], ["O", "1a", 0, 0, 0], ["O", "2d", "1/3", "2/3", 0.6461]], "relaxed_in": "r²SCAN", "starting_structure": "one between the relaxed La2O3 and Gd2O3, both begun in the structure of La2O3, which is a calculated one from the Materials Project"}, "ground_state": {"method": "r²SCAN", "program": "dft", "energy_above_hull_meV_per_atom": 33}, "notes_on_the_results": {"notes": ["Among measured and predicted phases the hull is of Gd2O3 (Ia-3) and La2O3 (P-3m1), and lies 27 meV per atom below the end members in this structure, from which the mixing energy is taken.", "The cell's spins were started in the antiferromagnetic order that was found for Gd2O3. No other start was tried, so a lower state may exist, and a real alloy's spins may be disordered. The mixing energy is taken from each end member's own lowest state, which for La2O3 has no moments.", "The cell's net moment of 0.35 μB per atom doesn't count as a value, since it depends on how this one arrangement shares the atoms between the two directions of spin.", "The structure is the supercell's average, in La2O3's symmetry, and the atoms lie up to 0.17 Å from its sites. A learned potential took the relaxation's first steps, and DFT finished it.", "The formation energy is relative to ferromagnetic hcp Gd, double hcp La and O₂ molecules."], "on_the_method": {"known_error": "In our tests on crystals other than halides to which it gave 4 to 6 eV, HSE06 missed 14 measured band gaps by 0.4 eV on average, nearly always too narrow, and 28 edges of absorption by as much, either way."}}, "run_times": {"this_property": ["r²SCAN single point, 14 runs: from 3 s (5 atoms, 108 k-points, spin-polarised, light settings) to 52 s (10 atoms, 72 k-points, spin-polarised, light settings) on 4 vCPUs, summing to 3.5 min.", "r²SCAN single point, 2 runs (spin-polarised): 11 s (10 atoms, 400 k-points) and 15 min (60 atoms, 60 k-points) on 16 vCPUs (AMD EPYC).", "r²SCAN relaxation, 2 runs (5 atoms, 144 k-points): 13 s (spin-polarised, 5 steps) and 19 s (8 steps) on 4 vCPUs.", "r²SCAN relaxation (60 atoms, 12 k-points, spin-polarised, 6 steps): 20 min on 16 vCPUs (AMD EPYC).", "r²SCAN single point with band energies, 4 runs (5 atoms, 144 k-points): from 2 s (bands at 21 k-points) to 4 s (bands at 101 k-points) on 4 vCPUs (AMD EPYC), summing to 12 s.", "r²SCAN single point with band energies, 6 runs (spin-polarised): from 12 s (10 atoms, 400 k-points, bands at 13 k-points) to 43 min (60 atoms, 60 k-points, bands at 52 k-points) on 16 vCPUs, summing to 2.5 h.", "The learned potential PET-OMat, first guess at the structure, which DFT may not use (5 atoms): 7 s on 4 vCPUs (Intel Xeon).", "The learned potential PET-OMat, relaxations of the shaken end members, with the choice of their supercell (60 atoms): 16 s on 4 vCPUs (AMD EPYC).", "icet and the learned potential PET-OMat, search for a special quasirandom structure, and its relaxation to start DFT from (60 atoms): 20 s on 4 vCPUs (Intel Xeon).", "HSE06 single point with band energies (60 atoms, 8 k-points, bands at 3 k-points, spin-polarised): 67 min on 32 vCPUs (AMD EPYC).", "Together these used 85 vCPU-hours.", "Its runs, timed or not, include those on its pure end members."]}}